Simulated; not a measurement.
{"material": "amorphous SiO₂/largely crystalline HfO₂ with an oxide layer of 50% Al and 50% B", "family": "dipole layers between amorphous silica and largely crystalline hafnia", "design": {"dopant": "Al", "codopant": "B", "share": 50}, "added_cations_1e14_per_cm2": {"Al": 3.63, "B": 3.63}, "method": "Learned potentials made this structure. NEP89 quenched the two films, and PET-MAD relaxed them, and then, with every mass set to 25 u, melted the middle of the stack at 5000 K, held it at 3200 K for 4.5 ps, cooled it to 1400 K in 9 ps and then to 100 K, and relaxed it. r²SCAN at 500 eV (PAW, Γ point, dipole correction) then relaxed it for up to 12 steps, towards 0.12 eV/Å. Atoms tagged 0 stayed where the potentials put them, and those tagged 2 moved as one body. The undoped stacks' and crystalline oxides' values were calculated beforehand in the DFT code, with the same PAW files. A threshold shift is the vacuum step of a blank, which is the same stack with a layer of HfO₂, less this stack's.", "check_against_measurements": "This method missed its check: for six elements, differences between mean shifts were 0.32 V off, where 0.25 was allowed and predicting no change gives 0.44. That supports a large change's direction, and not its size. The other quantities are unchecked. Measured with Al alone, in other stacks: +40 mV for each 10¹⁴/cm² (Suarez-Segovia et al., IEEE Electron Device Letters), and +0.12 V for 0.56 nm of its oxide (Zheng et al., IEEE Transactions on Electron Devices, 2022). No measured shift was compared for B.", "limits": "There is no silicon channel, gate metal or fixed charge, and the layer was put at the interface by hand. The potentials have no explicit long-range electrostatics. PET-MAD's energies favour large dipoles more than r²SCAN's do, so it probably exaggerates differences between layers. The slab's free faces can set its gap. The melt's height is fixed by an assumed volume for each oxide, which the added thickness mostly repeats.", "note": "This is one small glass. Its step scatters from glass to glass by 0.6 to 1.2 V, depending on the layer, so only the mean of many is a prediction. A state's shares are as the DFT code divides it among the atoms, and another division would give other shares.", "zero_of_the_shifts": "The blank only adds HfO₂ to HfO₂, which should shift nothing, yet its vacuum step lies 0.26 ± 0.05 V from that of the stack with no layer, for an unknown cause. So the zero of these shifts is unsure by about that much, and those from the blank were mostly more negative than the measured ones.", "threshold_shift_of_all_cells_V": {"mean": 0.003, "standard_error": 0.094, "cells": 128, "mean_from_the_stack_with_no_layer": 0.268}, "r2SCAN": {"vacuum_step_hafnia_less_silica_eV": -1.263, "slab_gap_eV": 4.166, "highest_filled_state_shares": {"O": 0.94, "Si": 0.0, "Hf": 0.03, "Al": 0.0, "B": 0.02}, "lowest_empty_state_shares": {"O": 0.4, "Si": 0.0, "Hf": 0.59, "Al": 0.0, "B": 0.0}, "threshold_shift_V": 0.093, "largest_force_left_eV_per_angstrom": 0.083, "dopants": {"Al": {"effective_coordination_number": 4.49, "oxygen_bond_angstrom": 1.811, "share_of_its_oxygens_on_Si": 0.12, "share_of_its_oxygens_on_Hf": 0.82}, "B": {"effective_coordination_number": 2.72, "oxygen_bond_angstrom": 1.346, "share_of_its_oxygens_on_Si": 0.0, "share_of_its_oxygens_on_Hf": 0.8}}, "Si_O_Si_bridges": 48, "oxygens_on_one_Si": 1, "O_O_bonds": 0}, "structure_from_the_learned_potentials": {"cell_angstrom": [10.5, 10.5, 28.0], "elements": "O O O O O Si Si O O O O O O O Si O O Si O O O Si Si Si Si O O Si O O O Si O Si O O O O O O O Si O O O Si O Si O O Si Si O O Si O Si O O Si Si O O O Si O Si O O Si O Si Hf Hf Hf Hf Hf O O O O Hf O O Hf O Hf Hf Hf O O O O Hf O Hf O O O O O O O O O O O O O O O Hf Hf O Hf O Hf O O O Hf O Hf O O O O Hf O Hf O Hf Hf Hf O O O O O O O O O Hf O Al B O O O O O O Al O B O B Al O O O Al B", "tags": "11101111001111100001111010001011000001101101100001000001001011000110000121212121212221212211122211122221221121121221221211112211111121221221221111111111111111111111", "positions_angstrom": [[2.954, 8.871, 12.526], [2.377, 7.674, 10.337], [2.154, 4.595, 9.767], [6.349, 4.383, 5.501], [7.058, 8.955, 9.085], [3.218, 7.247, 11.813], [1.785, 4.562, 11.34], [4.696, 7.294, 11.072], [3.03, 7.819, 5.854], [0.044, 4.913, 8.232], [10.327, 0.328, 9.655], [7.992, 3.613, 11.806], [8.537, 9.97, 11.336], [6.037, 5.134, 11.26], [2.386, 10.208, 11.705], [4.617, 9.996, 6.022], [5.6, 1.878, 5.508], [1.66, 4.864, 8.288], [2.139, 3.711, 7.256], [2.217, 5.935, 12.034], [6.726, 0.732, 13.536], [6.489, 3.588, 11.188], [2.474, 8.812, 9.197], [7.954, 4.515, 5.766], [6.088, 6.626, 10.668], [3.749, 8.804, 8.203], [10.024, 2.492, 7.187], [2.183, 3.877, 5.635], [6.497, 2.962, 9.681], [4.959, 3.397, 7.581], [0.788, 10.248, 12.038], [9.455, 3.24, 11.212], [3.728, 3.622, 5.205], [8.817, 10.15, 5.902], [9.662, 0.844, 5.17], [1.021, 2.878, 5.04], [1.15, 9.013, 8.2], [5.346, 2.732, 11.98], [6.322, 6.494, 9.058], [2.187, 6.271, 7.693], [0.196, 4.227, 11.583], [3.868, 2.301, 11.44], [5.723, 0.973, 7.98], [9.5, 8.371, 9.61], [2.608, 10.161, 10.111], [6.803, 7.678, 8.053], [1.872, 5.429, 5.226], [10.202, 9.527, 8.684], [5.679, 7.827, 6.884], [3.342, 0.937, 12.174], [5.149, 3.364, 5.953], [10.038, 2.383, 5.56], [9.385, 9.998, 7.403], [8.171, 4.303, 7.381], [5.798, 0.552, 6.398], [4.05, 2.151, 9.815], [9.48, 3.697, 8.129], [8.848, 3.365, 5.02], [9.759, 1.775, 11.818], [4.233, 8.568, 6.689], [8.085, 8.712, 10.355], [9.271, 3.144, 9.613], [7.244, 10.468, 6.019], [8.555, 5.945, 5.249], [9.135, 7.288, 5.969], [2.74, 3.372, 11.887], [5.294, 2.343, 8.768], [8.223, 7.359, 7.327], [0.26, 7.228, 6.146], [1.817, 6.752, 6.182], [8.934, 8.699, 5.167], [9.981, 0.303, 11.233], [0.958, 1.313, 22.544], [5.281, 4.861, 18.9], [3.552, 3.063, 21.459], [10.402, 8.338, 18.767], [8.801, 6.563, 21.436], [3.821, 3.16, 19.145], [2.436, 4.812, 21.164], [6.184, 7.741, 17.118], [7.681, 4.814, 21.151], [5.433, 0.558, 15.313], [4.923, 3.067, 22.933], [7.365, 10.057, 22.969], [6.217, 1.311, 22.555], [3.863, 10.155, 19.336], [3.553, 6.565, 21.456], [7.908, 3.162, 17.549], [8.799, 10.063, 21.435], [2.11, 3.06, 22.98], [1.769, 4.675, 17.575], [1.13, 6.682, 19.055], [3.484, 8.475, 17.521], [6.218, 4.813, 22.553], [10.167, 3.062, 22.911], [0.962, 4.81, 22.546], [2.238, 7.839, 15.212], [7.48, 4.341, 14.97], [3.518, 10.305, 15.169], [4.962, 1.319, 20.974], [4.963, 8.313, 20.972], [7.366, 6.563, 22.967], [2.108, 6.563, 22.973], [9.109, 10.119, 19.337], [7.682, 8.312, 21.148], [10.21, 1.316, 20.954], [6.599, 4.862, 17.397], [0.982, 3.077, 19.399], [10.21, 8.317, 20.956], [6.441, 2.432, 15.775], [5.128, 4.012, 14.485], [6.219, 8.31, 22.551], [7.818, 6.507, 17.787], [7.366, 3.064, 22.969], [0.962, 8.314, 22.544], [6.38, 6.563, 19.299], [3.551, 10.066, 21.456], [4.922, 10.066, 22.928], [7.367, 7.534, 11.223], [2.107, 10.064, 22.977], [2.63, 10.391, 17.141], [9.123, 6.575, 19.33], [5.241, 1.165, 18.934], [1.068, 9.997, 18.66], [10.168, 6.564, 22.91], [4.922, 6.564, 22.932], [1.704, 1.675, 17.486], [5.081, 8.286, 18.779], [9.01, 3.031, 19.292], [2.534, 6.61, 17.294], [3.866, 6.389, 19.041], [0.095, 4.907, 18.91], [8.799, 3.064, 21.436], [10.452, 1.299, 18.841], [2.434, 1.315, 21.161], [10.21, 4.811, 20.958], [4.458, 1.044, 17.104], [2.437, 8.317, 21.163], [4.96, 4.818, 20.973], [6.373, 2.857, 18.835], [10.166, 10.069, 22.91], [7.681, 1.312, 21.158], [6.434, 10.049, 18.789], [7.02, 8.283, 15.365], [8.678, 8.475, 17.484], [4.62, 5.716, 14.562], [1.232, 8.483, 15.892], [0.695, 7.648, 16.873], [6.301, 6.404, 14.484], [3.907, 6.936, 13.462], [8.844, 1.268, 17.44], [9.166, 4.796, 17.461], [6.942, 10.184, 16.257], [3.6, 8.628, 14.299], [1.073, 9.808, 15.962], [7.374, 5.7, 14.984], [8.241, 6.546, 15.633], [6.275, 3.58, 15.03], [2.296, 3.139, 18.241], [5.394, 8.993, 14.496], [8.252, 9.278, 13.94], [3.918, 5.818, 16.156], [7.998, 10.136, 17.826], [7.57, 10.291, 13.582]]}, "structure_after_r2SCAN": {"cell_angstrom": [10.5, 10.5, 28.0], "elements": "O O O O O Si Si O O O O O O O Si O O Si O O O Si Si Si Si O O Si O O O Si O Si O O O O O O O Si O O O Si O Si O O Si Si O O Si O Si O O Si Si O O O Si O Si O O Si O Si Hf Hf Hf Hf Hf O O O O Hf O O Hf O Hf Hf Hf O O O O Hf O Hf O O O O O O O O O O O O O O O Hf Hf O Hf O Hf O O O Hf O Hf O O O O Hf O Hf O Hf Hf Hf O O O O O O O O O Hf O Al B O O O O O O Al O B O B Al O O O Al B", "tags": "11101111001111100001111010001011000001101101100001000001001011000110000121212121212221212211122211122221221121121221221211112211111121221221221111111111111111111111", "positions_angstrom": [[2.913, 8.843, 12.459], [2.392, 7.631, 10.302], [2.155, 4.582, 9.761], [6.349, 4.383, 5.501], [7.055, 8.97, 9.063], [3.192, 7.218, 11.806], [1.747, 4.542, 11.323], [4.696, 7.257, 11.127], [3.03, 7.819, 5.854], [0.044, 4.913, 8.232], [10.342, 0.338, 9.635], [7.964, 3.537, 11.818], [8.515, 10.023, 11.28], [6.102, 5.137, 11.257], [2.374, 10.198, 11.676], [4.617, 9.996, 6.022], [5.6, 1.878, 5.508], [1.66, 4.864, 8.288], [2.139, 3.711, 7.256], [2.196, 5.906, 12.016], [6.669, 0.819, 13.258], [6.47, 3.575, 11.188], [2.47, 8.791, 9.185], [7.954, 4.515, 5.766], [6.093, 6.63, 10.683], [3.749, 8.804, 8.203], [10.024, 2.492, 7.187], [2.183, 3.877, 5.635], [6.473, 2.943, 9.689], [4.959, 3.397, 7.581], [0.778, 10.228, 12.012], [9.431, 3.232, 11.205], [3.728, 3.622, 5.205], [8.817, 10.15, 5.902], [9.662, 0.844, 5.17], [1.021, 2.878, 5.04], [1.15, 9.013, 8.2], [5.279, 2.776, 11.972], [6.309, 6.513, 9.069], [2.187, 6.271, 7.693], [0.152, 4.248, 11.554], [3.828, 2.296, 11.41], [5.723, 0.973, 7.98], [9.497, 8.38, 9.618], [2.597, 10.142, 10.091], [6.803, 7.678, 8.053], [1.872, 5.429, 5.226], [10.202, 9.527, 8.684], [5.679, 7.827, 6.884], [3.355, 0.911, 12.144], [5.149, 3.364, 5.953], [10.038, 2.383, 5.56], [9.385, 9.998, 7.403], [8.171, 4.303, 7.381], [5.798, 0.552, 6.398], [4.022, 2.136, 9.792], [9.48, 3.697, 8.129], [8.848, 3.365, 5.02], [9.798, 1.781, 11.801], [4.233, 8.568, 6.689], [8.072, 8.733, 10.336], [9.243, 3.14, 9.606], [7.244, 10.468, 6.019], [8.555, 5.945, 5.249], [9.135, 7.288, 5.969], [2.652, 3.31, 11.856], [5.279, 2.336, 8.764], [8.223, 7.359, 7.327], [0.26, 7.228, 6.146], [1.817, 6.752, 6.182], [8.934, 8.699, 5.167], [9.989, 0.314, 11.206], [0.774, 1.522, 22.216], [4.989, 5.108, 18.409], [3.369, 3.273, 21.132], [10.194, 8.542, 18.463], [8.617, 6.772, 21.108], [3.629, 3.351, 18.782], [2.252, 5.021, 20.836], [6.022, 7.948, 16.839], [7.498, 5.023, 20.824], [5.306, 0.679, 14.995], [4.74, 3.277, 22.605], [7.182, 10.267, 22.642], [6.034, 1.521, 22.228], [3.662, 10.392, 18.994], [3.37, 6.774, 21.129], [7.75, 3.338, 17.225], [8.615, 10.272, 21.107], [1.926, 3.27, 22.653], [1.559, 4.864, 17.263], [0.962, 6.871, 18.79], [3.328, 8.654, 17.259], [6.034, 5.022, 22.225], [9.984, 3.272, 22.583], [0.778, 5.02, 22.218], [2.144, 7.868, 15.108], [7.394, 4.462, 14.717], [3.397, 10.353, 14.932], [4.779, 1.529, 20.646], [4.78, 8.523, 20.645], [7.183, 6.772, 22.639], [1.925, 6.773, 22.645], [8.929, 10.302, 19.015], [7.498, 8.522, 20.821], [10.026, 1.526, 20.627], [6.468, 5.049, 17.055], [0.818, 3.253, 19.072], [10.027, 8.526, 20.628], [6.41, 2.524, 15.522], [4.988, 4.11, 14.419], [6.036, 8.52, 22.223], [7.642, 6.674, 17.513], [7.182, 3.274, 22.641], [0.778, 8.523, 22.216], [6.165, 6.724, 18.956], [3.367, 10.276, 21.128], [4.738, 10.276, 22.6], [7.358, 7.568, 11.217], [1.924, 10.273, 22.649], [2.478, 10.568, 16.844], [8.957, 6.779, 19.017], [5.047, 1.403, 18.602], [0.881, 10.175, 18.337], [9.985, 6.774, 22.583], [4.738, 6.774, 22.605], [1.521, 1.849, 17.146], [4.927, 8.512, 18.492], [8.849, 3.226, 18.974], [2.325, 6.804, 17.162], [3.636, 6.673, 18.875], [-0.091, 5.072, 18.604], [8.616, 3.273, 21.108], [10.283, 1.488, 18.523], [2.251, 1.525, 20.833], [10.027, 5.021, 20.63], [4.298, 1.237, 16.753], [2.254, 8.526, 20.835], [4.777, 5.027, 20.646], [6.189, 3.061, 18.474], [9.982, 10.278, 22.582], [7.498, 1.522, 20.83], [6.253, 10.281, 18.49], [6.96, 8.439, 15.127], [8.477, 8.672, 17.164], [4.524, 5.785, 14.658], [1.084, 8.575, 15.664], [0.461, 7.781, 16.619], [6.151, 6.508, 14.39], [3.796, 6.933, 13.505], [8.69, 1.445, 17.139], [9.007, 4.974, 17.167], [6.795, 10.358, 15.976], [3.538, 8.668, 14.201], [0.948, 9.9, 15.647], [7.275, 5.824, 14.784], [8.162, 6.692, 15.371], [6.197, 3.69, 14.831], [2.104, 3.317, 17.89], [5.32, 9.12, 14.231], [8.234, 9.441, 13.789], [3.969, 5.802, 16.386], [7.812, 10.341, 17.525], [7.555, 10.42, 13.33]]}, "run_times": ["melt and quench of 2 cells with the learned potential PET-MAD, 64 runs (164 atoms): 2,103 to 6,297 s each on 4 vCPUs (AMD EPYC, Intel Xeon).", "r²SCAN relaxation, 128 runs (164 atoms): 118 to 925 s each on 16 vCPUs (AMD EPYC, Intel Xeon).", "HSE06 single point, 4 runs (164 atoms): 369 to 558 s each on 16 vCPUs (AMD EPYC)."]}